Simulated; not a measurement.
{"formula": "CdZn3Te4", "space_group": "P-43m", "property": "piezoelectric response", "method": {"name": "r²SCAN+rVV10, from the Berry phases and stresses of strained cells, the Born charges and the vibrations at Γ, at 0 K, with the response to a field in r²SCAN", "program": "dft", "known_error": "In our tests of r²SCAN on three crystals like wurtzite, d₃₃ was 2 to 20% from the measured one, and a soft crystal's coefficients, or those whose electrons' and atoms' parts largely cancel, can be much further off."}, "notes": ["The coefficients are the independent ones of one domain, in Voigt's notation, with x along a and y in the plane of a and b. e is for a held strain, and d for a free crystal.", "The values leave out spin–orbit coupling.", "The remaining notes are on the crystal's structure and ground state.", "The gap in r²SCAN+rVV10 is typically 20 to 30% too narrow, by our tests.", "With spin–orbit coupling a gap in r²SCAN+rVV10 is usually too narrow, so it needn't be nearer the real one than the gap without."], "caution": "Some of these results are doubtful; see the notes after them.", "values": {"largest_longitudinal_e_C_per_m2": 0.01, "largest_longitudinal_d_pC_per_N": 0.2, "largest_shear_d_pC_per_N": 0.4, "size_of_hydrostatic_d_pC_per_N": 0.0, "largest_longitudinal_g_mV_m_per_N": 2.2, "largest_thickness_coupling_k2_percent": 0.0, "largest_shear_thickness_coupling_k2_percent": 0.0, "largest_clamped_film_e31f_C_per_m2": 0.01, "largest_harvesting_figure_GPa": 0.0, "e_C_per_m2": {"e14": -0.01}, "d_pC_per_N": {"d14": -0.4}, "elastic_constants_GPa": {"C11": 67.4, "C12": 40.6, "C44": 28.4}}, "structure": {"cell": {"a": 6.192}, "sites": [["Cd", "1a", 0, 0, 0], ["Zn", "3c", 0, 0.5, 0.5], ["Te", "4e", 0.2598, 0.2598, 0.2598]], "relaxed_in": "r²SCAN+rVV10", "starting_structure": "an ordered model of a disordered alloy, made by putting other elements into a structure from the Materials Project or the Crystallography Open Database and relaxing it with the learned potential PET-OMat"}, "ground_state": {"method": "r²SCAN+rVV10", "program": "dft", "energy_above_hull_meV_per_atom": 11, "magnetic_order": "none"}, "notes_on_the_results": {"notes": ["The longitudinal e is largest in size along [111], at −0.01 C/m². Of that, −0.74 comes from the electrons with the atoms held, and +0.73 from the atoms' shifts, to which the vibration at 175 cm⁻¹ (74% Zn and 25% Te, by kinetic energy) gives +0.43.", "A plate's most nearly longitudinal thickness vibration has a coupling k² of under 0.1%, however the plate is cut. A shear thickness vibration's k² is under 0.1% in any cut.", "In a film that its substrate holds in the plane, the transverse coefficient e₃₁,f, which is the charge on its faces for a stretch in the plane, is up to 0.01 C/m² in size, with the film's normal along [001]. The harvesting figure e₃₁,f²/ε is under 0.1 GPa.", "In size, the largest longitudinal d is 0.2 pC/N, along [111]. The largest voltage coefficient g of a plate with electrodes on its faces, which is d over the free crystal's permittivity, both along its normal, is 2.2 mV m/N, along [111]. The largest shear coefficient of any cut is 0.4 pC/N in size, with the field along [001], and the shear in the plane normal to the field. The crystal isn't polar, so an equal pressure on all sides gives no polarisation.", "No total e here reaches 0.1 C/m², and two programs' values can differ by 0.02 C/m², so e and the figures that follow from it are rough."]}, "run_times": {"this_property": ["r²SCAN+rVV10 finite-difference Γ-point phonons with their ground state (8 atoms, 54 k-points): 19 s on 16 vCPUs (AMD EPYC).", "r²SCAN DFPT permittivity and Born charges with their ground state (8 atoms, 54 k-points, 6×6×6 k-mesh for the density and further k-points of its own for the field's response): 38 s on 4 vCPUs (AMD EPYC).", "r²SCAN+rVV10 single point with Berry-phase polarisation, 3 runs (8 atoms, 6×6×6 k-mesh): 35 to 79 s each on 4 vCPUs (AMD EPYC), summing to 3.2 min.", "Together these used 20 vCPU-minutes."]}}